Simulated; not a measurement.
{"material": "amorphous SiO₂/largely crystalline HfO₂ with an oxide layer of W", "family": "dipole layers between amorphous silica and largely crystalline hafnia", "design": {"dopant": "W", "codopant": null, "share": 50}, "added_cations_1e14_per_cm2": {"W": 7.26}, "method": "Learned potentials made this structure. NEP89 quenched the two films, and PET-MAD relaxed them, and then, with every mass set to 25 u, melted the middle of the stack at 5000 K, held it at 3200 K for 4.5 ps, cooled it to 1400 K in 9 ps and then to 100 K, and relaxed it. r²SCAN at 500 eV (PAW, Γ point, dipole correction) then relaxed it for up to 12 steps, towards 0.12 eV/Å. Atoms tagged 0 stayed where the potentials put them, and those tagged 2 moved as one body. The undoped stacks' and crystalline oxides' values were calculated beforehand in the DFT code, with the same PAW files. A threshold shift is the vacuum step of a blank, which is the same stack with a layer of HfO₂, less this stack's.", "check_against_measurements": "This method missed its check: for six elements, differences between mean shifts were 0.32 V off, where 0.25 was allowed and predicting no change gives 0.44. That supports a large change's direction, and not its size. The other quantities are unchecked. No measured shift was compared for W.", "limits": "There is no silicon channel, gate metal or fixed charge, and the layer was put at the interface by hand. The potentials have no explicit long-range electrostatics. PET-MAD's energies favour large dipoles more than r²SCAN's do, so it probably exaggerates differences between layers. The slab's free faces can set its gap. The melt's height is fixed by an assumed volume for each oxide, which the added thickness mostly repeats.", "note": "This is one small glass. Its step scatters from glass to glass by 0.6 to 1.2 V, depending on the layer, so only the mean of many is a prediction. A state's shares are as the DFT code divides it among the atoms, and another division would give other shares.", "zero_of_the_shifts": "The blank only adds HfO₂ to HfO₂, which should shift nothing, yet its vacuum step lies 0.26 ± 0.05 V from that of the stack with no layer, for an unknown cause. So the zero of these shifts is unsure by about that much, and those from the blank were mostly more negative than the measured ones. This layer's mean shift is negative from the blank and positive from the stack with no layer, so the calculation doesn't show which way it moves a threshold.", "threshold_shift_of_all_cells_V": {"mean": -0.239, "standard_error": 0.08, "cells": 127, "mean_from_the_stack_with_no_layer": 0.022}, "r2SCAN": {"vacuum_step_hafnia_less_silica_eV": -3.238, "slab_gap_eV": 1.165, "highest_filled_state_shares": {"Si": 0.04, "O": 0.96, "Hf": 0.0, "W": 0.0}, "lowest_empty_state_shares": {"Si": 0.0, "O": 0.37, "Hf": 0.04, "W": 0.59}, "threshold_shift_V": 1.217, "largest_force_left_eV_per_angstrom": 0.377, "dopants": {"W": {"effective_coordination_number": 4.59, "oxygen_bond_angstrom": 1.842, "share_of_its_oxygens_on_Si": 0.09, "share_of_its_oxygens_on_Hf": 0.5}}, "Si_O_Si_bridges": 47, "oxygens_on_one_Si": 3, "O_O_bonds": 0}, "structure_from_the_learned_potentials": {"cell_angstrom": [10.5, 10.5, 31.0], "elements": "Si O O Si O O Si O O O O O O O O O O O Si Si O Si O O O O Si Si O O Si O O Si Si O Si O Si Si O O O O Si Si O O O O O O O Si Si O O O Si Si Si O O Si O O O Si O O O Si O Hf Hf O Hf O O O Hf O O Hf O O O O O O Hf Hf Hf O O O O Hf O Hf Hf O O Hf Hf O O Hf O Hf Hf O Hf O Hf O Hf O O O O O Hf O O Hf O O O Hf O O O O O O O O O O O Hf O Hf W W O O W O O O O O O O O O O O O W W W O O O O O O O O W W O O", "tags": "11011001011100100110111101100100010001010000011110010010001101101000101011122212211221222112121122221112122112222112111122112212112121122122111211111111111111111111111111111111", "positions_angstrom": [[4.434, 9.795, 11.676], [3.362, 6.685, 9.971], [6.627, 9.704, 5.585], [9.6, 0.975, 11.122], [0.732, 4.409, 11.108], [6.718, 4.893, 7.779], [4.509, 2.993, 8.492], [5.883, 2.925, 9.335], [7.6, 8.615, 7.876], [0.358, 0.569, 12.095], [5.329, 5.782, 11.457], [7.115, 9.679, 10.188], [5.556, 5.339, 5.441], [1.045, 4.351, 6.102], [4.39, 9.973, 10.066], [8.348, 3.036, 8.442], [1.243, 9.675, 5.716], [7.517, 4.64, 10.378], [0.222, 5.016, 12.56], [0.204, 8.68, 6.492], [4.332, 8.186, 11.888], [7.37, 9.963, 11.762], [3.154, 0.138, 12.214], [10.37, 8.202, 10.735], [4.457, 6.346, 7.561], [8.187, 0.87, 11.895], [4.709, 7.101, 10.754], [7.862, 9.688, 6.661], [9.864, 2.401, 6.405], [9.493, 4.293, 13.494], [4.021, 10.445, 8.601], [7.293, 3.114, 5.994], [2.915, 6.08, 5.468], [0.772, 3.067, 10.13], [3.371, 5.82, 8.624], [4.822, 3.277, 6.912], [7.117, 3.914, 9.022], [9.671, 0.034, 9.796], [1.555, 5.878, 6.358], [6.85, 5.307, 11.685], [3.652, 4.265, 9.041], [3.831, 10.454, 5.481], [1.917, 5.953, 7.939], [3.85, 1.557, 8.691], [6.113, 4.17, 6.44], [1.824, 0.577, 11.369], [5.744, 7.581, 9.608], [10.243, 6.514, 12.359], [5.856, 10.219, 12.356], [1.891, 1.73, 6.334], [5.171, 9.845, 7.62], [1.946, 2.076, 10.694], [8.015, 0.734, 7.15], [0.844, 2.901, 6.838], [9.063, 7.452, 11.563], [9.223, 9.119, 5.984], [2.683, 10.059, 7.766], [0.941, 3.118, 8.452], [0.258, 9.317, 9.678], [7.201, 8.272, 9.401], [2.395, 0.167, 6.279], [1.482, 4.776, 13.631], [7.84, 6.343, 12.37], [8.362, 2.306, 6.971], [1.683, 9.975, 10.165], [4.749, 7.971, 5.562], [0.517, 7.113, 6.1], [4.431, 6.442, 5.947], [8.246, 7.259, 10.09], [0.293, 8.938, 8.099], [9.827, 2.468, 10.561], [5.069, 9.499, 6.02], [1.558, 6.079, 16.684], [6.637, 2.225, 21.434], [6.552, 9.127, 21.474], [3.75, 9.116, 23.739], [4.868, 7.367, 24.028], [6.233, 0.364, 25.5], [2.057, 6.264, 19.484], [3.749, 5.621, 23.74], [4.865, 0.366, 24.025], [9.613, 5.001, 17.64], [2.379, 0.449, 21.646], [7.531, 9.11, 25.129], [3.75, 2.118, 23.738], [10.405, 7.386, 21.866], [9.001, 5.613, 23.74], [6.277, 2.11, 23.542], [8.675, 0.36, 25.551], [2.217, 7.775, 14.437], [5.429, 5.314, 17.174], [2.283, 9.114, 25.133], [1.166, 5.564, 21.439], [3.426, 3.868, 25.552], [10.191, 7.487, 18.306], [7.636, 3.989, 21.127], [8.675, 3.859, 25.55], [4.865, 3.869, 24.026], [8.68, 7.362, 25.557], [7.528, 2.11, 25.126], [1.432, 9.098, 21.482], [2.499, 3.989, 21.244], [0.093, 9.275, 19.996], [2.28, 2.117, 25.128], [3.843, 7.342, 20.212], [0.984, 3.867, 25.502], [9.002, 9.11, 23.739], [9.106, 7.416, 20.284], [7.676, 6.065, 19.657], [10.119, 7.362, 24.031], [10.115, 3.862, 24.026], [1.031, 9.105, 23.549], [7.53, 5.611, 25.129], [0.22, 1.672, 19.791], [3.898, 0.381, 20.156], [3.432, 7.369, 25.559], [1.322, 2.235, 21.408], [5.123, 7.453, 21.853], [5.281, 2.056, 19.974], [5.121, 0.246, 21.839], [6.279, 9.108, 23.545], [6.238, 7.362, 25.502], [4.049, 3.671, 19.901], [5.218, 3.798, 21.893], [6.234, 3.865, 25.5], [2.28, 5.617, 25.132], [8.341, 8.786, 12.314], [1.027, 2.11, 23.544], [5.343, 8.988, 19.782], [8.377, 4.16, 19.134], [6.278, 5.612, 23.544], [7.743, 2.67, 14.968], [1.028, 5.611, 23.546], [0.059, 3.809, 21.947], [10.238, 0.43, 21.839], [3.426, 0.368, 25.55], [9.0, 2.109, 23.736], [6.902, 5.212, 15.52], [0.989, 7.361, 25.507], [0.984, 0.366, 25.501], [9.852, 2.49, 17.533], [6.465, 5.665, 21.404], [2.833, 9.12, 19.959], [10.116, 0.361, 24.027], [2.293, 3.382, 14.609], [5.2, 9.065, 17.719], [4.839, 7.168, 18.099], [6.813, 4.141, 18.077], [0.988, 2.232, 17.959], [8.227, 1.97, 19.83], [2.705, 2.017, 19.601], [6.686, 4.072, 12.82], [4.273, 8.767, 16.105], [4.887, 5.563, 20.125], [9.331, 10.467, 18.374], [2.451, 7.282, 21.728], [1.981, 1.993, 13.692], [10.031, 9.23, 16.145], [6.816, 9.281, 17.269], [4.103, 4.182, 17.973], [1.29, 0.424, 17.692], [0.22, 9.298, 17.675], [9.156, 0.385, 20.227], [2.89, 7.473, 15.947], [7.689, 0.422, 21.626], [7.659, 7.381, 21.767], [1.904, 8.476, 17.278], [1.803, 2.806, 16.363], [4.419, 0.143, 18.113], [10.155, 5.552, 20.029], [8.105, 9.221, 20.065], [4.046, 6.083, 15.777], [7.775, 4.204, 14.272], [0.667, 5.735, 18.202], [3.994, 3.565, 14.611], [1.3, 3.991, 18.634]]}, "structure_after_r2SCAN": {"cell_angstrom": [10.5, 10.5, 31.0], "elements": "Si O O Si O O Si O O O O O O O O O O O Si Si O Si O O O O Si Si O O Si O O Si Si O Si O Si Si O O O O Si Si O O O O O O O Si Si O O O Si Si Si O O Si O O O Si O O O Si O Hf Hf O Hf O O O Hf O O Hf O O O O O O Hf Hf Hf O O O O Hf O Hf Hf O O Hf Hf O O Hf O Hf Hf O Hf O Hf O Hf O O O O O Hf O O Hf O O O Hf O O O O O O O O O O O Hf O Hf W W O O W O O O O O O O O O O O O W W W O O O O O O O O W W O O", "tags": "11011001011100100110111101100100010001010000011110010010001101101000101011122212211221222112121122221112122112222112111122112212112121122122111211111111111111111111111111111111", "positions_angstrom": [[4.492, 9.848, 11.654], [3.433, 6.649, 10.007], [6.627, 9.704, 5.585], [9.708, 1.157, 11.112], [1.017, 4.608, 10.881], [6.718, 4.893, 7.779], [4.509, 2.993, 8.492], [5.872, 2.954, 9.365], [7.6, 8.615, 7.876], [0.453, 0.69, 12.094], [5.517, 5.88, 11.489], [7.238, 9.72, 10.17], [5.556, 5.339, 5.441], [1.045, 4.351, 6.102], [4.442, 9.999, 10.056], [8.348, 3.036, 8.442], [1.243, 9.675, 5.716], [7.593, 4.649, 10.347], [0.579, 5.337, 12.27], [0.204, 8.68, 6.492], [4.439, 8.234, 11.861], [7.426, 10.034, 11.745], [3.212, 0.196, 12.189], [10.119, 8.596, 10.675], [4.457, 6.346, 7.561], [8.303, 0.9, 11.856], [4.788, 7.129, 10.741], [7.862, 9.688, 6.661], [9.864, 2.401, 6.405], [10.04, 4.525, 13.305], [4.021, 10.445, 8.601], [7.293, 3.114, 5.994], [2.915, 6.08, 5.468], [0.871, 3.162, 10.093], [3.371, 5.82, 8.624], [4.822, 3.277, 6.912], [7.117, 3.914, 9.022], [9.881, 0.414, 9.663], [1.555, 5.878, 6.358], [7.011, 5.33, 11.668], [3.652, 4.265, 9.041], [3.831, 10.454, 5.481], [1.917, 5.953, 7.939], [3.85, 1.557, 8.691], [6.113, 4.17, 6.44], [1.898, 0.64, 11.328], [5.749, 7.646, 9.56], [10.429, 6.768, 12.085], [5.91, 10.315, 12.314], [1.891, 1.73, 6.334], [5.171, 9.845, 7.62], [2.009, 2.121, 10.634], [8.015, 0.734, 7.15], [0.844, 2.901, 6.838], [9.082, 7.601, 11.521], [9.223, 9.119, 5.984], [2.683, 10.059, 7.766], [0.941, 3.118, 8.452], [0.268, 9.537, 9.596], [7.215, 8.302, 9.395], [2.395, 0.167, 6.279], [1.939, 5.405, 13.226], [8.093, 6.272, 12.412], [8.362, 2.306, 6.971], [1.736, 9.993, 10.17], [4.749, 7.971, 5.562], [0.517, 7.113, 6.1], [4.431, 6.442, 5.947], [8.179, 7.242, 10.156], [0.293, 8.938, 8.099], [9.934, 2.711, 10.731], [5.069, 9.499, 6.02], [2.637, 6.964, 16.273], [7.728, 3.097, 20.936], [7.627, 9.998, 20.968], [4.887, 9.999, 23.244], [6.004, 8.251, 23.532], [7.37, 1.248, 25.005], [3.144, 7.161, 19.028], [4.886, 6.504, 23.244], [6.002, 1.25, 23.53], [10.657, 5.924, 17.159], [3.48, 1.348, 21.152], [8.668, 9.993, 24.633], [4.887, 3.002, 23.242], [11.52, 8.28, 21.377], [10.138, 6.497, 23.244], [7.414, 2.994, 23.046], [9.812, 1.244, 25.055], [3.148, 8.589, 14.096], [6.428, 6.205, 16.864], [3.419, 9.998, 24.637], [2.287, 6.468, 20.945], [4.563, 4.752, 25.056], [11.256, 8.388, 17.815], [8.758, 4.847, 20.639], [9.812, 4.742, 25.054], [6.002, 4.753, 23.53], [9.817, 8.246, 25.061], [8.664, 2.993, 24.631], [2.521, 9.983, 20.992], [3.622, 4.883, 20.771], [1.167, 10.155, 19.519], [3.417, 3.0, 24.632], [4.917, 8.233, 19.705], [2.121, 4.75, 25.006], [10.139, 9.993, 23.244], [10.185, 8.287, 19.807], [8.78, 6.934, 19.161], [11.256, 8.245, 23.536], [11.252, 4.745, 23.531], [2.168, 9.989, 23.053], [8.667, 6.494, 24.633], [1.27, 2.527, 19.39], [4.98, 1.261, 19.67], [4.568, 8.252, 25.063], [2.436, 3.145, 20.928], [6.233, 8.31, 21.33], [6.336, 2.928, 19.509], [6.235, 1.133, 21.356], [7.415, 9.992, 23.049], [7.375, 8.246, 25.006], [5.132, 4.549, 19.4], [6.339, 4.717, 21.376], [7.371, 4.748, 25.004], [3.416, 6.501, 24.636], [8.237, 8.779, 12.391], [2.164, 2.994, 23.048], [6.409, 9.934, 19.285], [9.46, 4.935, 18.617], [7.415, 6.496, 23.048], [8.366, 3.248, 15.032], [2.165, 6.494, 23.05], [1.177, 4.697, 21.452], [11.337, 1.23, 21.381], [4.563, 1.252, 25.055], [10.136, 2.993, 23.24], [7.66, 5.863, 15.229], [2.125, 8.245, 25.012], [2.121, 1.25, 25.006], [10.839, 3.467, 17.266], [7.583, 6.535, 20.862], [3.912, 10.002, 19.484], [11.253, 1.244, 23.531], [2.997, 4.129, 14.083], [6.214, 10.029, 17.189], [5.764, 8.172, 17.62], [7.809, 4.95, 17.757], [2.02, 3.147, 17.55], [9.266, 2.802, 19.36], [3.742, 2.917, 19.087], [7.034, 4.123, 12.844], [5.324, 9.716, 15.573], [6.024, 6.452, 19.497], [10.38, 11.334, 17.909], [3.564, 8.17, 21.264], [2.822, 2.672, 13.237], [11.12, 10.169, 15.65], [7.837, 10.226, 16.756], [5.081, 5.004, 17.476], [2.324, 1.339, 17.262], [1.276, 10.213, 17.192], [10.236, 1.243, 19.781], [3.964, 8.367, 15.545], [8.801, 1.285, 21.175], [8.759, 8.254, 21.28], [2.982, 9.398, 16.857], [2.673, 3.663, 15.909], [5.448, 1.096, 17.626], [11.239, 6.458, 19.575], [9.173, 10.094, 19.584], [5.101, 6.975, 15.39], [8.319, 4.62, 14.049], [1.694, 6.635, 17.747], [4.637, 4.566, 14.0], [2.326, 4.888, 18.245]]}, "run_times": ["melt and quench of 2 cells with the learned potential PET-MAD, 64 runs (176 atoms): 2,266 to 5,828 s each on 4 vCPUs (AMD EPYC, Intel Xeon).", "r²SCAN relaxation, 126 runs (176 atoms): 113 to 816 s each on 16 vCPUs (AMD EPYC, Intel Xeon).", "HSE06 single point, 4 runs (176 atoms): 574 to 992 s each on 16 vCPUs (AMD EPYC, Intel Xeon).", "r²SCAN relaxation (176 atoms): 554 s on 16 vCPUs (AMD EPYC)."]}